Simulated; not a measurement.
{"formula": "La2Ga7Al", "space_group": "P-4m2", "property": "plasma frequency and Fermi velocity", "method": {"name": "r²SCAN", "program": "The DFT code and BoltzTraP2 26.3.1", "known_error": "In our tests on 28 metals, its plasma frequencies missed the measured ones by 13% in the median and were mostly too high, most of all in the magnets Fe and FeSn, at 1.7 and 2.6 times the measured."}, "notes": ["BoltzTraP2 interpolated the bands from 654 irreducible k-points. The sums over the Fermi surface are at 300 K, without spin–orbit coupling. The plasma frequency is Drude's, unscreened. All electrons are taken to have one mean free path λ, which isn't calculated. Correlations that make electrons heavier are left out."], "structure": {"cell": {"a": 4.448, "c": 10.319}, "sites": [["La", "2g", 0, 0.5, 0.2476], ["Ga", "1a", 0, 0, 0], ["Ga", "1b", 0.5, 0.5, 0], ["Ga", "1c", 0.5, 0.5, 0.5], ["Ga", "2g", 0, 0.5, 0.6306], ["Ga", "2g", 0, 0.5, 0.8714], ["Al", "1d", 0, 0, 0.5]], "relaxed_in": "r²SCAN", "starting_structure": "a calculated one from the Alexandria database"}, "values": {"plasma_frequency_eV": 4.58, "rms_fermi_velocity_1e5_m_per_s": 6.79, "resistivity_times_mean_free_path_1e-16_ohm_m2": 17.9, "lowest_plasma_frequency_eV": 3.42, "highest_plasma_frequency_eV": 5.06, "resistivity_times_mean_free_path_along_best_axis_1e-16_ohm_m2": 15.6, "resistivity_times_mean_free_path_along_worst_axis_1e-16_ohm_m2": 25.4}, "ground_state": {"method": "r²SCAN", "program": "dft", "energy_above_hull_meV_per_atom": 15, "magnetic_order": "none"}, "notes_on_the_results": {"notes": ["The plasma frequency is 5.06 eV in the ab plane and 3.42 along c, with a root mean square of 4.58. On their own k-mesh, these sums have 0.36 states per eV and atom at the Fermi level.", "The resistivity times λ is 15.6 × 10⁻¹⁶ Ω m² in the ab plane and 25.4 along c, with a harmonic mean of 17.9."]}, "run_times": {"this_property": ["r²SCAN single point with band energies (10 atoms, 256 k-points, bands at 50 k-points): 22 s on 4 vCPUs (AMD EPYC).", "r²SCAN single point with band energies, 6 runs (10 atoms, 256 k-points): from 13 s (bands at 105 k-points) to 31 s (bands at 320 k-points) on 16 vCPUs (AMD EPYC), summing to 2.4 min.", "BoltzTraP2, band interpolation and Boltzmann transport, 4 runs (10 atoms): from 6 s (7 bands, 50 irreducible k-points) to 13 s (8 bands, 654 irreducible k-points) on 4 vCPUs (AMD EPYC), summing to 36 s.", "Together these used 42 vCPU-minutes."]}}